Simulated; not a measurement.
{"formula": "Pb3V2O8", "space_group": "C2", "property": "effective masses", "method": {"name": "r²SCAN without spin–orbit coupling or phonons, as the bare bands' conductivity masses, averaged over each edge's carriers at 300 K", "program": "The DFT code and BoltzTraP2 26.3.1", "known_error": "Without spin–orbit coupling, masses in compounds of Tl, Pb, Bi, Po or At can be far off, and in our tests on two lead chalcogenides were about four times the measured ones or more."}, "notes": ["A carrier's mass is the harmonic mean over directions.", "The distance to the next band is the least at one k-point, among the states within 0.1 eV of the edge.", "Spin–orbit coupling on its heavy atoms can change the masses markedly.", "Coordinates of k are in the reciprocal axes of the conventional cell.", "The remaining notes are on the crystal's structure and ground state.", "In our tests on thirteen oxides of pentavalent V, the gap in r²SCAN was from 13% narrower than the measured one to 30% wider, and more often wider.", "With spin–orbit coupling a gap in r²SCAN is usually too narrow, so it needn't be nearer the real one than the gap without."], "structure": {"cell": {"a": 9.405, "b": 6.298, "c": 7.483, "beta": 116.19}, "sites": [["Pb", "2a", 0, 0, 0], ["Pb", "4c", 0.2244, 0.946, 0.6187], ["V", "4c", 0.0937, 0.5054, 0.7982], ["O", "4c", 0.026, 0.2868, 0.2933], ["O", "4c", 0.0381, 0.7097, 0.2335], ["O", "4c", 0.2045, 0.5603, 0.6733], ["O", "4c", 0.2249, 0.4579, 0.0392]], "relaxed_in": "r²SCAN", "starting_structure": "a calculated one from the Materials Project"}, "values": {"electron_mass_mₑ": 2.3, "electron_masses_by_direction_mₑ": {"at 10° from the normal to the bc plane": 1.2, "along b": 2.9, "at 10° from c": 11}, "electron_density_of_states_mass_mₑ": 3.6, "effective_density_of_conduction_states_at_300_K_per_cm3": 1.7e+20, "conduction_bottom_at": "zone-boundary point k = (0, 0, 0.5)", "distance_to_the_next_conduction_band_eV": 0.1, "hole_mass_mₑ": 1.5, "hole_masses_by_direction_mₑ": {"at 5° from the normal to the bc plane": 1.0, "at 5° from c": 1.6, "along b": 2.5}, "hole_density_of_states_mass_mₑ": 1.5, "effective_density_of_valence_states_at_300_K_per_cm3": 4.6e+19, "valence_top_at": "zone-boundary point k = (0, 0, 0.5)", "distance_to_the_next_valence_band_eV": 0.61}, "ground_state": {"method": "r²SCAN", "program": "dft", "energy_above_hull_meV_per_atom": 0, "magnetic_order": "none"}, "run_times": {"this_property": ["r²SCAN single point with band energies, 5 runs (13 atoms, 48 k-points): from 11 s (bands at 78 k-points) to 27 s (bands at 320 k-points) on 16 vCPUs (AMD EPYC), summing to 89 s.", "BoltzTraP2, band interpolation and Boltzmann transport (13 atoms, 5 bands, 485 irreducible k-points): 9 s on 4 vCPUs (AMD EPYC).", "Together these used 24 vCPU-minutes."]}}